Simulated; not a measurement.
{"formula": "PtAuZn", "space_group": "Amm2", "property": "relaxed structure and formation energy", "method": {"name": "r²SCAN", "program": "our DFT code", "known_error": "On alloys and other crystals with few anions or none in our tests, it missed measured formation enthalpies by 0.05 eV per atom and volumes by 1.5% on average. Its competing phases and elements may have used any of our builds. Put on one zero, their energies agreed within 0.13 meV per atom in nine of ten, but about one magnetic run in fifty ended in another state."}, "notes": ["A learned potential took the relaxation's first steps, and DFT finished it. No distortion of lower symmetry was looked for, except any that an order of spins or orbitals brings, so the crystal may be unstable against one.", "The values with spin–orbit coupling rest on a further run, with no atom moved. All the others leave it out.", "The hull is built from a list of measured and predicted phases of these elements, in the same method. Most of those were relaxed by a learned potential and then loosely by DFT, which in a few left the potential's cell as it was.", "In our tests the cohesive energies of 22 transition metals missed by 0.4 eV per atom on average, and a compound carries its elements' errors in proportion.", "The states at the Fermi level are averaged over about 0.1 eV.", "A label such as Pt1 counts that element's sites, in the structure's order.", "The formation energy is relative to fcc Pt, fcc Au and hcp Zn.", "Our list of phases has no other structure of this formula, so none was compared."], "values": {"formation_energy_eV_per_atom": -0.338, "energy_above_hull_meV_per_atom": 83, "cohesive_energy_eV_per_atom": 3.86, "band_gap_eV": 0.0, "states_at_fermi_level_per_eV_per_atom": 0.18, "unenhanced_sommerfeld_coefficient_mJ_per_K2_per_mol_of_atoms": 0.42, "density_g_per_cm3": 16.45, "volume_Å3_per_atom": 15.39, "magnetic_order": "none", "formation_energy_with_spin_orbit_eV_per_atom": -0.329, "band_gap_with_spin_orbit_eV": 0.0, "states_at_fermi_level_with_spin_orbit_per_eV_per_atom": 0.19, "dimensions_of_bonding": 3, "is_polar": true, "nearest_neighbours_Å": {"Pt–Zn": 2.68, "Pt–Au": 2.75, "Au–Zn": 2.76}, "neighbours": {"Pt1": "6 Zn (2 at 2.70 and 4 at 2.78 Å), 4 Au (2 at 2.75 and 2 at 2.80 Å) and 2 Pt at 2.92 Å [cuboctahedron]", "Pt2": "4 Zn (2 at 2.68 and 2 at 2.74 Å), 6 Au (4 at 2.78 and 2 at 2.89 Å) and 2 Pt at 2.92 Å [cuboctahedron]", "Au1": "4 Pt (2 at 2.75 and 2 at 2.89 Å), 6 Zn (4 at 2.78 and 2 at 2.79 Å) and 2 Au at 2.81 Å [cuboctahedron]", "Au2": "4 Zn (2 at 2.76 and 2 at 2.86 Å), 6 Pt (4 at 2.78 and 2 at 2.80 Å) and 2 Au at 2.81 Å [cuboctahedron]", "Zn1": "4 Pt (2 at 2.70 and 2 at 2.74 Å), 6 Au (4 at 2.78 and 2 at 2.86 Å) and 2 Zn at 2.94 Å [cuboctahedron]", "Zn2": "6 Pt (2 at 2.68 and 4 at 2.78 Å), 4 Au (2 at 2.76 and 2 at 2.79 Å) and 2 Zn at 2.94 Å [cuboctahedron]"}, "lowest_mixture_of_other_formulas": [{"formula": "PtZn", "space_group": "P4/mmm", "share_of_atoms": 0.667, "formation_energy_eV_per_atom": -0.632, "structure_is_from": "the Materials Project"}, {"formula": "Au", "share_of_atoms": 0.333}], "energy_above_that_mixture_meV_per_atom": 83}, "structure": {"cell": {"a": 3.787, "b": 4.065, "c": 11.994}, "sites": [["Pt", "2a", 0, 0, 0], ["Pt", "2a", 0, 0, 0.3257], ["Au", "2a", 0, 0, 0.6547], ["Au", "2b", 0.5, 0, 0.8282], ["Zn", "2b", 0.5, 0, 0.1609], ["Zn", "2b", 0.5, 0, 0.4842]], "relaxed_in": "r²SCAN", "before_relaxation": {"source": "a calculated one from the Alexandria database", "space_group": "Amm2", "cell": {"a": 3.831, "b": 4.116, "c": 12.091}, "sites": [["Pt", "2a", 0, 0, 0], ["Pt", "2a", 0, 0, 0.3261], ["Au", "2a", 0, 0, 0.655], ["Au", "2b", 0.5, 0, 0.8286], ["Zn", "2b", 0.5, 0, 0.1614], ["Zn", "2b", 0.5, 0, 0.4845]]}}, "repeats": [{"of": "relaxation and ground state", "report": ["VASP relaxed PtAuZn again in r²SCAN, from our DFT code's structure but with its own starting spins, with VASP's own PAW files and energies of the elements. Our DFT code's values are in brackets.", "It has space group Amm2, with a = 3.780 Å (3.787 Å), b = 4.078 Å (4.065 Å), c = 11.983 Å (11.994 Å), and no atom shifted by more than 0.003 Å within the cell.", "Formation energy: −0.334 eV per atom (−0.338).", "Volume: 15.40 Å³ per atom (15.39).", "Gap: 0.00 eV (0.00)."], "run_times": {"this_calculation": ["The learned potential PET-OMat, finite-difference Hessian to precondition DFT's relaxation, 2 runs (6 atoms): 8 to 10 s each on 4 vCPUs."]}}], "notes_on_the_results": {"notes": ["No lower state came from starting with parallel spins."]}, "run_times": {"relaxation_and_ground_state": ["The learned potential PET-MAD, first guess at the structure, which DFT may not use (6 atoms): 11 s on 4 vCPUs (Intel Xeon).", "Our DFT code, r²SCAN single point, 5 runs (6 atoms): from 6 s (336 k-points, light settings) to 13 s (972 k-points) on 4 vCPUs, summing to 53 s.", "Our DFT code, r²SCAN relaxation (6 atoms, 400 k-points, 5 steps): 18 s on 4 vCPUs (AMD EPYC).", "Our DFT code, r²SCAN relaxation (6 atoms, 972 k-points, 4 steps): 12 s on 16 vCPUs (AMD EPYC).", "Our DFT code, r²SCAN single point with band energies (6 atoms, 480 k-points, bands at 375 k-points): 13 s on 16 vCPUs (AMD EPYC).", "Our DFT code, r²SCAN single point with density of states (6 atoms, 192 k-points, 1,536-point k-mesh for the density of states): 26 s on 4 vCPUs (Intel Xeon).", "Our DFT code, r²SCAN+SOC single point with density of states (6 atoms, 192 k-points, 1,536-point k-mesh for the density of states): 25 s on 16 vCPUs (AMD EPYC).", "Together these used 21 vCPU-minutes."]}}